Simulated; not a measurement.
{"formula": "CaPtAg", "space_group": "Cmcm", "property": "plasma frequency and Fermi velocity", "method": {"name": "r²SCAN", "program": "The DFT code and BoltzTraP2 26.3.1", "known_error": "In our tests on 28 metals, its plasma frequencies missed the measured ones by 13% in the median and were mostly too high, most of all in the magnets Fe and FeSn, at 1.7 and 2.6 times the measured."}, "notes": ["BoltzTraP2 interpolated the bands from 749 irreducible k-points. The sums over the Fermi surface are at 300 K, without spin–orbit coupling. The plasma frequency is Drude's, unscreened. All electrons are taken to have one mean free path λ, which isn't calculated. Correlations that make electrons heavier are left out."], "structure": {"cell": {"a": 4.474, "b": 9.958, "c": 5.59}, "sites": [["Ca", "4c", 0, 0.2968, 0.25], ["Pt", "4c", 0, 0.5906, 0.25], ["Ag", "4a", 0, 0, 0]], "relaxed_in": "r²SCAN", "starting_structure": "a calculated one from the Alexandria database"}, "values": {"plasma_frequency_eV": 5.39, "rms_fermi_velocity_1e5_m_per_s": 8.93, "resistivity_times_mean_free_path_1e-16_ohm_m2": 15.5, "lowest_plasma_frequency_eV": 3.97, "highest_plasma_frequency_eV": 6.39, "resistivity_times_mean_free_path_along_best_axis_1e-16_ohm_m2": 11.6, "resistivity_times_mean_free_path_along_worst_axis_1e-16_ohm_m2": 26.8}, "ground_state": {"method": "r²SCAN", "program": "dft", "energy_above_hull_meV_per_atom": 64, "magnetic_order": "none"}, "notes_on_the_results": {"notes": ["The plasma frequency is 6.39 eV along a, 5.54 along c and 3.97 along b, with a root mean square of 5.39. On their own k-mesh, these sums have 0.29 states per eV and atom at the Fermi level.", "The resistivity times λ is 11.6 × 10⁻¹⁶ Ω m² along a, 14.4 along c and 26.8 along b, with a harmonic mean of 15.5."]}, "run_times": {"this_property": ["r²SCAN single point with band energies (6 atoms, 384 k-points, bands at 120 k-points): 23 s on 4 vCPUs (Intel Xeon).", "r²SCAN single point with band energies, 4 runs (6 atoms, 384 k-points): from 5 s (bands at 280 k-points) to 25 s (bands at 749 k-points) on 16 vCPUs, summing to 44 s.", "BoltzTraP2, band interpolation and Boltzmann transport, 3 runs (6 atoms): from 7 s (3 bands, 120 irreducible k-points) to 9 s (4 bands, 280 irreducible k-points) on 4 vCPUs (AMD EPYC), summing to 24 s.", "Together these used 15 vCPU-minutes."]}}